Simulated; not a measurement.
{"formula": "BaZrO3", "space_group": "Imma", "property": "lattice thermal conductivity", "of": {"temperature_K": 300}, "method": {"name": "the phonons' Boltzmann equation by relaxation times, with three-phonon and isotope scattering, and wave-like tunnelling between branches, on forces from r²SCAN", "program": "The DFT code and phono3py 4.13, with our own scripts for the force constants", "known_error": "In our tests near 300 K, some in PBEsol, crystals that were too anharmonic for this method or had imaginary modes came out at 0.3 to 4 times the measured value."}, "notes": ["An element's sites are numbered in the order in which the structure lists them.", "The remaining notes are on the crystal's structure and ground state.", "The gap in r²SCAN is typically 20 to 30% too narrow, by our tests."], "caution": "Some of these results are doubtful; see the notes after them.", "values": {"conductivity_W_per_m_K": null}, "structure": {"cell": {"a": 5.946, "b": 8.408, "c": 5.947}, "sites": [["Ba", "4e", 0, 0.25, 0.5], ["Zr", "4a", 0, 0, 0], ["O", "4e", 0, 0.25, 0.0098], ["O", "8g", 0.25, 0.5049, 0.25]], "relaxed_in": "r²SCAN", "starting_structure": "a calculated one from the Open Quantum Materials Database"}, "measured": ["The measured thermal conductivity of the lattice is 7.5 W/(m K), at 300 K, by the flash method, on a single crystal, for the crystal whose published structure has space group Pm-3m (Tachibana et al., Applied Physics Express, 2024).", "Defects scatter too, so a real sample's value tends to lie below a perfect crystal's."], "ground_state": {"method": "r²SCAN", "program": "dft", "energy_above_hull_meV_per_atom": 0, "magnetic_order": "none"}, "notes_on_the_results": {"notes": ["The conductivity isn't settled, since the fitted force constants give imaginary phonons, among them one of 18i cm⁻¹ at Γ, with 100% of its kinetic energy on O (100% on O2), so the crystal may be unstable at 0 K in this method, though the error from the fit or the k-points can be as large in a soft mode.", "With the imaginary modes simply left out, phono3py gives 4.7 W/(m K) at 300 K, as a mean over directions, with principal values from 4.6 to 4.8. That is by relaxation times and tunnelling, and without four-phonon scattering. It may be far off, and counts as no value. In our test in DFT, five real crystals with modes of up to 110i cm⁻¹ came out at 0.3 to 1.9 times their measured conductivities.", "In its harmonic spectrum, by frozen waves, a mode at Γ or on the zone's boundary is too soft, beside the calculation's noise, to be sure of its frequency or that it's real.", "The remaining notes are on the crystal's structure and ground state.", "The crystal's relaxation began in space group Pnma with 20 atoms in the primitive cell, and ended within 0.03 Å of the higher symmetry of space group Imma."]}, "run_times": {"this_property": ["Drawing of randomly displaced supercells: 2 s on 4 vCPUs (AMD EPYC).", "r²SCAN single point, 106 runs: from 7 s (30 atoms, 4 k-points) to 20 s (40 atoms, 2×2×2 k-mesh) on 4 vCPUs (AMD EPYC), summing to 24 min.", "r²SCAN single point, 26 runs (50 atoms): from 7 s to 11 s (both of those: 2×2×2 k-mesh) on 16 vCPUs (AMD EPYC), summing to 3.5 min.", "r²SCAN DFPT permittivity and Born charges with their ground state (10 atoms, 4×4×4 k-mesh, further k-points of its own for the field's response): 9 s on 16 vCPUs (AMD EPYC).", "phono3py, harmonic phonons, after a fit of force constants to given forces (10 atoms, 810 q-points): 38 s on 16 vCPUs (AMD EPYC).", "phono3py, phonon Boltzmann transport by relaxation times with three-phonon scattering, after a fit of force constants to given forces (10 atoms, 810 q-points): 2.1 min on 16 vCPUs (AMD EPYC).", "Together these used 3.3 vCPU-hours."]}}